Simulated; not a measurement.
{"formula": "Cu2CdO4", "space_group": "I4_1/a", "property": "surface energy and band edges", "of": {"face": "(2 1 1)", "terminations": ["CdO, with O at 0.10 Å beneath it as cut", "O, with Cu at 0.58 Å beneath it as cut"]}, "method": {"name": "r²SCAN on a slab", "program": "dft"}, "notes": ["The cut breaks 13.1 Cd–O (2.39 to 2.42 Å) and 6.5 Cu–O (1.83 Å) bonds per nm², for the two new faces together.", "The slab's two sides differ, so its energy and stress are their means, and any pair of numbers is in the order of the terminations.", "The slab is bare and stoichiometric. A learned potential (PET-OMat) chose its cut.", "The remaining notes are on the crystal's structure and ground state.", "The gap of an oxide of Zn, Cd, In or tetravalent Sn in r²SCAN is often half the real one."], "caution": "Some of these results are doubtful; see the notes after them.", "values": {"mean_surface_energy_J_per_m2": null, "ionisation_energy_eV": null, "electron_affinity_eV": null}, "structure": {"origin_choice": 2, "cell": {"a": 5.648, "c": 9.355}, "sites": [["Cu", "8c", 0, 0, 0], ["Cd", "4b", 0, 0.25, 0.625], ["O", "16f", 0.1422, 0.0284, 0.8251]], "relaxed_in": "r²SCAN", "starting_structure": "a calculated one from the Materials Project", "slab": {"atoms": 112, "thickness_A": 19.5, "surface_cell": {"a": 6.15, "b": 10.08, "gamma": 99.3}}}, "ground_state": {"method": "r²SCAN", "program": "dft", "energy_above_hull_meV_per_atom": 0, "magnetic_order": "none"}, "notes_on_the_results": {"notes": ["As cut, the slab has an electric field inside, from a polar cut or from charge that passes between its sides, and it wasn't relaxed. Another termination of this face needn't have one. Such a field tilts a slab's levels, and makes its energy depend on its thickness. So its figures are unreliable, and none is given as a value."], "on_the_method": {"known_error": "None applies, since it gives no value."}}, "run_times": {"this_property": ["The learned potential PET-OMat, first guess at the structure, which DFT may not use (14 atoms): 14 s on 4 vCPUs (AMD EPYC).", "The learned potential PET-OMat, screening and relaxations of candidate slabs, 3 runs (at most 128 atoms): from 58 s (1 face) to 6.7 min (12 faces) on 16 vCPUs (AMD EPYC), summing to 10 min.", "r²SCAN single point, 26 runs: from 16 s (14 atoms, 210 k-points) to 13 min (140 atoms, 54 k-points, cell with vacuum) on 16 vCPUs (AMD EPYC), summing to 88 min.", "r²SCAN single point, 2 runs (14 atoms): 16 s (225 k-points) and 19 s (175 k-points) on 4 vCPUs (AMD EPYC).", "r²SCAN relaxation in a fixed cell, 9 runs (cell with vacuum): from 67 s (70 atoms, 12 k-points, 6 steps) to 7.0 min (140 atoms, 24 k-points, 5 steps) on 16 vCPUs (AMD EPYC), summing to 29 min.", "HSE06 single point with band energies (14 atoms, 5×5×5 k-mesh, bands at 1 k-point): 26 s on 16 vCPUs (AMD EPYC).", "r²SCAN single point with band energies (14 atoms, 5×5×5 k-mesh, bands at 1 k-point): 8 s on 4 vCPUs (AMD EPYC).", "r²SCAN single point with band energies (140 atoms, 54 k-points, bands at 17 k-points, cell with vacuum): 15 min on 16 vCPUs (AMD EPYC).", "HSE06 single point, 3 runs (8 k-points, cell with vacuum): from 6.6 min (70 atoms) to 14 min (84 atoms) on 16 vCPUs (AMD EPYC), summing to 32 min.", "Together these used 47 vCPU-hours.", "These runs were for 6 cuts of its faces together."]}}